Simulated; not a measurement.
{"formula": "Y2O2Te", "space_group": "I4/mmm", "property": "band gap under pressure", "method": {"name": "r²SCAN, from cells of slightly less and more volume with the shape and atoms relaxed, at 0 K", "program": "dft", "known_error": "In our tests of r²SCAN on nine mostly stiff crystals without moments, the gap's dE/d ln V was on average 1.0 eV from the measured one and its dE/dP 7 meV per GPa, though a soft crystal's error per GPa can be many times that."}, "notes": ["The slopes leave out spin–orbit coupling, which can change them.", "The remaining notes are on the crystal's structure and ground state.", "The gap in r²SCAN is typically 20 to 30% too narrow, by our tests."], "caution": "Some of these results are doubtful; see the notes after them.", "values": {"gap_slope_with_pressure_meV_per_GPa": 11.8, "gap_slope_with_log_volume_eV": -0.99, "least_direct_gap_slope_with_log_volume_eV": -2.05, "hydrostatic_bulk_modulus_GPa": 84.3}, "structure": {"cell": {"a": 3.924, "c": 12.464}, "sites": [["Y", "4e", 0, 0, 0.3367], ["O", "4d", 0, 0.5, 0.25], ["Te", "2a", 0, 0, 0]], "relaxed_in": "r²SCAN", "starting_structure": "a calculated one from the Materials Project"}, "ground_state": {"method": "r²SCAN", "program": "dft", "energy_above_hull_meV_per_atom": 0, "band_gap_eV": 1.44, "band_gap_with_spin_orbit_eV": 1.42, "magnetic_order": "none"}, "notes_on_the_results": {"notes": ["With 2% less and more volume (steps of 0.02 in ln V), and the shape and atoms relaxed, the pressure changes by +1.76 and −1.62 GPa, which is a bulk modulus of 84.3 GPa. Each 1% of volume changes a by 0.27% and c by 0.46%.", "The r²SCAN gap changes by +21 meV when squeezed and by −19 meV when stretched, so dE/d ln V is −0.99 eV and dE/dP is 11.8 meV per GPa.", "The least direct gap changes by +40 meV when squeezed and by −42 meV when stretched, so its dE/d ln V is −2.05 eV and its dE/dP is 24.3 meV per GPa.", "A slope of under 1 eV in the volume is within the method's error, so even its sign is unsure."]}, "run_times": {"this_property": ["r²SCAN relaxation in a fixed cell, 5 runs (5 atoms, 400 k-points): from 8 s (1 step) to 16 s (3 steps) on 4 vCPUs (AMD EPYC), summing to 56 s.", "r²SCAN single point with band energies, 3 runs (5 atoms, 100 k-points, bands at 51 k-points): 7 s each on 4 vCPUs (AMD EPYC), summing to 21 s.", "Together these used 5.1 vCPU-minutes."]}}